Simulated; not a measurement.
{"material": "PdS₂ on MoSe₂", "family": "stacked monolayers of transition-metal dichalcogenides", "design": {"first": "MoSe2", "second": "PdS2"}, "what": "The band offsets of one monolayer on another. The barrier for an electron is the second sheet's conduction edge less the first's, and for a hole the first's valence edge less the second's. Where a sheet's two faces are of different elements, the one named last faces the other sheet. A polar sheet's free structure may be given either way up. No sheet's stability was tested. Structures are Cartesian, in Å.", "method": "Each free sheet is relaxed in r²SCAN+rVV10 within its structure type, after a rough relaxation in PBEsol. Its band edges against the vacuum are HSE06's, with r²SCAN's shift by spin–orbit coupling. A slightly strained common cell, relaxed in r²SCAN+rVV10, adds the dipole that joining makes. It stands for a twisted or incommensurate stack, on which the spacing and binding depend. The sheets' mixing of states and screening of each other are left out, as are excitons, and an alloy is one ordered cell. All is in VASP, without spin polarisation.", "check_against_measurements": {"summary": "Five measured barriers for electrons, all between dichalcogenides of Mo, W or Pt, were missed by 0.07 eV on average, and the difference between two that share a sheet by 0.13 eV, against 0.29 for predicting no change. Three are differences of excitons' energies that neglect their binding, so are probably too small (Baranowski 2017, Catanzaro 2023, Zhao 2024), one is converted from a valence offset (Li 2021, with Goryca 2019's gaps), and the only one from tunnelling spectra was missed by 0.26 eV (Zhang 2025). No polar sheet, no sheet of Zr, Hf or Pd, and no gap or binding energy was checked.", "properties": {"barrier for electrons": {"bar": "missed, with only five measured junctions and four independent changes, where it asks for six of each (their error in a change was 0.13 eV, against 0.29 for predicting none)", "least_change_taken_as_resolved": "0.3 eV"}}, "failed": {"barrier for holes": "an error in a change of 1.12 eV, against a bar of 0.35 and 1.07 for predicting no change, mostly through three doubtful measurements among nine"}}, "caution": "Some of these results are doubtful; see the notes after them.", "first": {"name": "MoSe2", "formula": "MoSe2", "structure_type": "trigonal prisms, like MoS₂", "edges_against_the_facing_vacuum_eV": {"r2SCAN": {"valence": -5.551, "conduction": -3.987}, "HSE06": {"valence": -5.744, "conduction": -3.84}, "HSE06_with_spin_orbit_shift": {"valence": -5.643, "conduction": -3.849}}, "edges_in_this_cell's_zone": ["K", "K"], "gap_eV": 1.795, "least_direct_gap_eV": 1.795, "vacuum_rise_from_far_to_facing_side_eV": 0.0, "before_relaxing": {"symbols": ["Se", "Mo", "Se"], "cell": [[3.3536, 0.0, 0.0], [-1.6768, 2.904303, 0.0], [0.0, 0.0, 17.349461]], "positions": [[-0.0, 1.936202, 7.0], [0.0, 0.0, 8.674731], [-0.0, 1.936202, 10.349461]]}, "relaxed": {"symbols": ["Se", "Mo", "Se"], "cell": [[3.307754, 0.0, 0.0], [-1.653877, 2.864599, 0.0], [0.0, 0.0, 17.318361]], "positions": [[-0.0, 1.909733, 7.0], [-0.0, 0.0, 8.65918], [-0.0, 1.909733, 10.318361]]}}, "second": {"name": "PdS2", "formula": "PdS2", "structure_type": "pentagons, like PdSe₂", "edges_against_the_facing_vacuum_eV": {"r2SCAN": {"valence": -5.717, "conduction": -4.298}, "HSE06": {"valence": -6.219, "conduction": -3.982}, "HSE06_with_spin_orbit_shift": {"valence": -6.212, "conduction": -3.998}}, "edges_in_this_cell's_zone": ["0.41 Å⁻¹ from Γ", "0.81 Å⁻¹ from Γ"], "gap_eV": 2.214, "least_direct_gap_eV": 2.674, "vacuum_rise_from_far_to_facing_side_eV": -0.0, "before_relaxing": {"symbols": ["Pd", "Pd", "S", "S", "S", "S"], "cell": [[5.4168, 0.0, 0.0], [0.0, 5.5388, 0.0], [0.0, 0.0, 15.3176]], "positions": [[0.0, 0.0, 7.6588], [2.7084, 2.7694, 7.6588], [2.112552, -0.636962, 7.0], [-2.112552, 0.636962, 8.3176], [0.595848, 2.132438, 7.0], [-0.595848, -2.132438, 8.3176]]}, "relaxed": {"symbols": ["Pd", "Pd", "S", "S", "S", "S"], "cell": [[5.40475, 0.0, 0.0], [0.0, 5.522563, 0.0], [0.0, 0.0, 15.2937]], "positions": [[0.0, 0.0, 7.64685], [2.702375, 2.761282, 7.64685], [2.150235, 4.914822, 7.0], [3.254515, 0.607741, 8.2937], [0.55214, 2.15354, 7.0], [4.85261, 3.369023, 8.2937]]}}, "alignment": "type II, with electrons in PdS₂ and holes in MoSe₂, 1.62 eV apart", "barriers_from_first_into_second_eV": {"electron": -0.178, "hole": 0.598}, "stack": {"principal_strains": [[0.0189, 0.006], [-0.0059, -0.0179]], "spacing_A": 3.285, "rigid_binding_meV_per_A2": 16.58, "rise_of_second_sheet_by_the_dipole_eV": -0.029, "before_relaxing": {"symbols": ["Se", "Mo", "Se", "Se", "Mo", "Se", "Se", "Mo", "Se", "Se", "Mo", "Se", "Se", "Mo", "Se", "Se", "Mo", "Se", "Se", "Mo", "Se", "Se", "Mo", "Se", "Se", "Mo", "Se", "Se", "Mo", "Se", "Se", "Mo", "Se", "Se", "Mo", "Se", "Se", "Mo", "Se", "Se", "Mo", "Se", "Se", "Mo", "Se", "Pd", "Pd", "S", "S", "S", "S", "Pd", "Pd", "S", "S", "S", "S", "Pd", "Pd", "S", "S", "S", "S", "Pd", "Pd", "S", "S", "S", "S", "Pd", "Pd", "S", "S", "S", "S"], "cell": [[12.032873, 0.0, 0.0], [-0.334308, 12.108234, 0.0], [0.0, 0.0, 21.951061]], "positions": [[4.270877, 9.955659, 7.0], [2.896745, 11.301019, 8.65918], [4.270877, 9.955659, 10.318361], [7.50193, 9.148444, 7.0], [6.127798, 10.493803, 8.65918], [7.50193, 9.148444, 10.318361], [10.732983, 8.341228, 7.0], [9.358852, 9.686588, 8.65918], [10.732983, 8.341228, 10.318361], [1.931164, 7.534012, 7.0], [0.557032, 8.879372, 8.65918], [1.931164, 7.534012, 10.318361], [5.162217, 6.726797, 7.0], [3.788086, 8.072156, 8.65918], [5.162217, 6.726797, 10.318361], [8.39327, 5.919581, 7.0], [7.019139, 7.264941, 8.65918], [8.39327, 5.919581, 10.318361], [11.624324, 5.112365, 7.0], [10.250192, 6.457725, 8.65918], [11.624324, 5.112365, 10.318361], [2.822504, 4.30515, 7.0], [1.448373, 5.650509, 8.65918], [2.822504, 4.30515, 10.318361], [6.053557, 3.497934, 7.0], [4.679426, 4.843294, 8.65918], [6.053557, 3.497934, 10.318361], [9.284611, 2.690719, 7.0], [7.910479, 4.036078, 8.65918], [9.284611, 2.690719, 10.318361], [0.482791, 1.883503, 7.0], [11.141533, 3.228863, 8.65918], [0.482791, 1.883503, 10.318361], [3.713844, 1.076287, 7.0], [2.339713, 2.421647, 8.65918], [3.713844, 1.076287, 10.318361], [6.944898, 0.269072, 7.0], [5.570766, 1.614431, 8.65918], [6.944898, 0.269072, 10.318361], [9.841643, 11.57009, 7.0], [8.80182, 0.807216, 8.65918], [9.841643, 11.57009, 10.318361], [1.039823, 10.762875, 7.0], [0.0, 0.0, 8.65918], [1.039823, 10.762875, 10.318361], [7.262277, 9.856588, 14.304211], [6.159283, 6.224117, 14.304211], [7.634752, 4.582851, 14.951061], [4.683813, 7.865383, 13.657361], [7.768001, 7.720539, 14.951061], [4.550563, 4.727695, 13.657361], [9.802575, 5.013294, 14.304211], [8.699581, 1.380823, 14.304211], [9.840742, 11.847792, 14.951061], [7.224111, 3.02209, 13.657361], [10.308299, 2.877246, 14.951061], [6.756553, 11.992636, 13.657361], [2.51599, 7.434941, 14.304211], [1.412995, 3.80247, 14.304211], [2.888464, 2.161204, 14.951061], [11.970398, 5.443736, 13.657361], [3.021714, 5.298892, 14.951061], [11.837149, 2.306048, 13.657361], [5.056288, 2.591647, 14.304211], [3.618985, 11.067411, 14.304211], [5.094454, 9.426145, 14.951061], [2.477823, 0.600443, 13.657361], [5.562012, 0.455599, 14.951061], [2.010265, 9.570989, 13.657361], [0.31, 0.17, 14.304211], [10.90557, 8.645764, 14.304211], [0.348167, 7.004498, 14.951061], [9.4301, 10.28703, 13.657361], [0.481416, 10.142186, 14.951061], [9.296851, 7.149342, 13.657361]]}, "relaxed": {"symbols": ["Se", "Mo", "Se", "Se", "Mo", "Se", "Se", "Mo", "Se", "Se", "Mo", "Se", "Se", "Mo", "Se", "Se", "Mo", "Se", "Se", "Mo", "Se", "Se", "Mo", "Se", "Se", "Mo", "Se", "Se", "Mo", "Se", "Se", "Mo", "Se", "Se", "Mo", "Se", "Se", "Mo", "Se", "Se", "Mo", "Se", "Se", "Mo", "Se", "Pd", "Pd", "S", "S", "S", "S", "Pd", "Pd", "S", "S", "S", "S", "Pd", "Pd", "S", "S", "S", "S", "Pd", "Pd", "S", "S", "S", "S", "Pd", "Pd", "S", "S", "S", "S"], "cell": [[12.032873, 0.0, 0.0], [-0.334308, 12.108234, 0.0], [0.0, 0.0, 21.953523]], "positions": [[4.270209, 9.953299, 7.012818], [2.896672, 11.305452, 8.657036], [4.271283, 9.958353, 10.310736], [7.505145, 9.147283, 7.012495], [6.127184, 10.495048, 8.654423], [7.502149, 9.148365, 10.311898], [10.733981, 8.341292, 7.013719], [9.358842, 9.691604, 8.66159], [10.738068, 8.339452, 10.307398], [1.932794, 7.533807, 7.012293], [0.558645, 8.883274, 8.659461], [1.932615, 7.529089, 10.308608], [5.163071, 6.727512, 7.009219], [3.787488, 8.075467, 8.659932], [5.162989, 6.717312, 10.295996], [8.392508, 5.91974, 7.008408], [7.019509, 7.26726, 8.657082], [8.388599, 5.908489, 10.301685], [11.622875, 5.112582, 7.005837], [10.24535, 6.460195, 8.655038], [11.618175, 5.098039, 10.283171], [2.819472, 4.304836, 7.003922], [1.446957, 5.651879, 8.653142], [2.815819, 4.299763, 10.303597], [6.053581, 3.501806, 7.0016], [4.672306, 4.845556, 8.649097], [6.044989, 3.497991, 10.290248], [9.284735, 2.691797, 7.001921], [7.909693, 4.036834, 8.651952], [9.287996, 2.687762, 10.305189], [0.486546, 1.88246, 7.000501], [11.139629, 3.22589, 8.645705], [0.493858, 1.877568, 10.285591], [3.714351, 1.071011, 7.001909], [2.344002, 2.424428, 8.64667], [3.728625, 1.080767, 10.293683], [6.946033, 0.264507, 7.0], [5.57016, 1.620919, 8.63795], [6.947823, 0.277328, 10.274145], [9.840879, 11.564894, 7.004688], [8.804431, 0.815291, 8.643191], [9.845375, 11.582976, 10.294441], [1.043132, 10.758349, 7.007397], [0.000857, 0.003565, 8.643234], [1.033524, 10.772071, 10.300999], [7.257626, 9.84698, 14.24976], [6.162484, 6.222541, 14.238951], [7.627298, 4.574277, 14.931539], [4.696455, 7.882848, 13.575232], [7.78967, 7.714782, 14.933465], [4.529687, 4.725532, 13.568444], [9.80188, 5.012787, 14.242866], [8.702616, 1.379413, 14.246544], [9.831491, 11.834522, 14.923012], [7.239822, 3.032736, 13.586057], [10.326255, 2.8814, 14.947763], [6.72986, 11.987514, 13.60514], [2.516994, 7.430517, 14.242881], [1.415252, 3.802386, 14.237244], [2.878476, 2.149963, 14.923008], [-0.045268, 5.470353, 13.595657], [3.047544, 5.296196, 14.928615], [11.797509, 2.313976, 13.577716], [5.055461, 2.586394, 14.239349], [3.621272, 11.068136, 14.240013], [5.08168, 9.415112, 14.933632], [2.478302, 0.609871, 13.579996], [5.575158, 0.457728, 14.948704], [1.989763, 9.566605, 13.576394], [0.303522, 0.168733, 14.238597], [10.912785, 8.644237, 14.250113], [0.344548, 6.999321, 14.953523], [9.433579, 10.28844, 13.588245], [0.506621, 10.145608, 14.929737], [9.275879, 7.152402, 13.57697]]}}, "notes_on_the_results": {"warnings": ["One barrier is too near zero for this method to settle the type of alignment."]}, "run_times": ["r²SCAN+rVV10 relaxation of a free sheet in VASP, on 10×10 k-points (3 atoms): 293 s on 16 vCPUs (Intel Xeon).", "r²SCAN and HSE06 bands of a free sheet in VASP, on 18×18 k-points (3 atoms): 258 s on 16 vCPUs (Intel Xeon).", "r²SCAN bands of a free sheet with spin–orbit coupling in VASP, on 36×36 k-points (3 atoms): 449 s on 16 vCPUs (Intel Xeon).", "r²SCAN+rVV10 relaxation of a free sheet in VASP, on 6×6 k-points (6 atoms): 737 s on 16 vCPUs (Intel Xeon).", "r²SCAN and HSE06 bands of a free sheet in VASP, on 10×8 k-points (6 atoms): 448 s on 16 vCPUs (Intel Xeon).", "r²SCAN bands of a free sheet with spin–orbit coupling in VASP, on 20×16 k-points (6 atoms): 824 s on 16 vCPUs (Intel Xeon).", "r²SCAN+rVV10 search for the stack's spacing in VASP, on 2×2 k-points (75 atoms): 838 s on 60 vCPUs (Intel Xeon).", "r²SCAN+rVV10 relaxation of the stack in VASP, on 2×2 k-points (75 atoms): 891 s on 60 vCPUs (Intel Xeon).", "r²SCAN+rVV10 energy and dipole of the stack in VASP, on 2×2 k-points (75 atoms): 674 s on 60 vCPUs (AMD EPYC).", "r²SCAN+rVV10 energy and dipole of the stack's lower sheet in VASP, on 2×2 k-points (45 atoms): 277 s on 60 vCPUs (Intel Xeon).", "r²SCAN+rVV10 energy and dipole of the stack's upper sheet in VASP, on 2×2 k-points (30 atoms): 193 s on 60 vCPUs (Intel Xeon)."]}